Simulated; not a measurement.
{"formula": "ZnCoO3", "space_group": "P-1", "property": "magnetic ground state among collinear orders", "method": {"name": "r²SCAN+U (U = 2.3 eV on Co)", "program": "dft", "known_error": "On oxides and halides with a U in our tests, it told rightly whether a magnet has a net moment or is an antiferromagnet in 158 of 184, missed measured ordered moments by 0.3 μB on average, and gave an order to 10 of 11 that really have none. Its competing phases and elements may have used any of our builds. Put on one zero, their energies agreed within 0.13 meV per atom in nine of ten, but about one magnetic run in fifty ended in another state."}, "notes": ["The moments are spins alone, and a site's is that within a sphere whose radius is about 0.4 of its atom's shortest bond.", "A label such as O1 counts that element's sites, in the structure's order.", "In our tests on oxides, the gap in r²SCAN with a U missed measured ones by 0.5 eV on average, and was about as often too wide as too narrow.", "With a U, an order of the d orbitals can distort a crystal far more than it really does."], "caution": "Some of these results are doubtful; see the notes after them.", "values": {"magnetic_order": "antiferromagnetic", "kind_of_order_is_decided_in_this_method": true, "net_moment_μB_per_formula_unit": 0.0, "site_moments_μB": {"Co": [0.92, -0.92], "O1": [0.07, -0.07], "O3": [0.11, -0.11]}, "list_of_orders": [{"order": "the ground state's order (spins opposed in all of the Co–Co pairs at 2.80 Å, all at 2.83 Å, all at 2.88 Å and all at 4.38 Å)", "energy_meV_per_magnetic_atom": -8.7}, {"order": "spins opposed in all of the Co–Co pairs at 2.80 Å, all at 2.83 Å, all at 2.88 Å and none at 4.38 Å", "energy_meV_per_magnetic_atom": -8.0}, {"order": "spins opposed in all of the Co–Co pairs at 2.80 Å, none at 2.83 Å, none at 2.88 Å and none at 4.38 Å", "energy_meV_per_magnetic_atom": -6.1}, {"order": "spins opposed in none of the Co–Co pairs at 2.80 Å, none at 2.83 Å, all at 2.88 Å and none at 4.38 Å", "energy_meV_per_magnetic_atom": -5.4}, {"order": "parallel spins", "energy_meV_per_magnetic_atom": 0}]}, "structure": {"cell": {"a": 4.873, "b": 4.875, "c": 5.323, "alpha": 91.77, "beta": 116, "gamma": 118.99}, "sites": [["Zn", "2i", 0.2425, 0.3686, 0.1], ["Co", "2i", 0.185, 0.8363, 0.5186], ["O", "2i", 0.0152, 0.5598, 0.7341], ["O", "2i", 0.2704, 0.2148, 0.7295], ["O", "2i", 0.3455, 0.054, 0.2748]], "relaxed_in": "r²SCAN+U (U = 2.3 eV on Co)", "starting_structure": "a calculated one from the Materials Project"}, "ground_state": {"method": "r²SCAN+U", "program": "dft", "energy_above_hull_meV_per_atom": 142}, "notes_on_the_results": {"notes": ["By their coarse meshes of k-points, the list's energies can be several meV off.", "The crystal's relaxation began in space group R-3 with 10 atoms in the primitive cell, and didn't keep that symmetry.", "Spins are opposed in all of the Co–Co pairs at 2.80 Å and in all at 2.82 Å. The spins form alternating (100) layers, 1.4 to 2.3 Å apart.", "This is the lowest state found from 22 collinear starts. The list's distances and energies, per Co, are from rougher runs with fewer k-points, on the structure relaxed from parallel spins. With the two compared states relaxed and with the full k-points, this state lies 9.3 meV per Co below parallel spins. The list leaves out further states, from −4.6 up.", "The electrons with a U may settle in several states, and this is the lowest that a search found in this cell. The orbitals with a U have less symmetry than the starting structure, and the atoms were free to follow. A run that starts from free atoms' orbitals, with high parallel spins, ends instead in another insulating state. That lies 6 meV per atom above the lowest state that a search of the orbitals finds, with both on a starting guess that a learned potential had relaxed and DFT hadn't."]}}